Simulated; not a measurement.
{"formula": "FeGa2VO6", "space_group": "C2/c", "property": "band gap and magnetic moments under pressure", "method": {"name": "r²SCAN+U (U = 2.5 eV on Fe and 1 eV on V), from cells of slightly less and more volume with the shape and atoms relaxed, at 0 K", "program": "dft", "known_error": "In our tests of r²SCAN on nine mostly stiff crystals without moments, the gap's dE/d ln V was on average 1.0 eV from the measured one and its dE/dP 7 meV per GPa, though a soft crystal's error per GPa can be many times that, and those tests say nothing of a magnet's slopes."}, "notes": ["The remaining notes are on the crystal's structure and ground state.", "In our tests on oxides, the gap in r²SCAN with a U missed measured ones by 0.5 eV on average, and was about as often too wide as too narrow.", "r²SCAN+U can choose the wrong magnetic order, or give one to a crystal that really has none."], "caution": "The crystal's structure or ground state is in some doubt; see the notes after the results.", "structure": {"cell": {"a": 9.542, "b": 9.007, "c": 5.172, "beta": 99.07}, "sites": [["Fe", "4e", 0, 0.0876, 0.25], ["Ga", "8f", 0.1884, 0.4087, 0.303], ["V", "4e", 0, 0.7384, 0.25], ["O", "8f", 0.1009, 0.2643, 0.084], ["O", "8f", 0.1164, 0.0982, 0.6418], ["O", "8f", 0.1345, 0.4141, 0.6315]], "relaxed_in": "r²SCAN+U (U = 2.5 eV on Fe and 1 eV on V)", "starting_structure": "a calculated one from the Alexandria database"}, "values": {"gap_slope_with_pressure_meV_per_GPa": -20.4, "gap_slope_with_log_volume_eV": 3.47, "least_direct_gap_slope_with_log_volume_eV": 2.98, "log_moment_slope_with_log_volume": 0.14, "hydrostatic_bulk_modulus_GPa": 170}, "ground_state": {"method": "r²SCAN+U", "program": "dft", "energy_above_hull_meV_per_atom": 43, "band_gap_eV": 0.57, "magnetic_order": "antiferromagnetic", "kind_of_order_is_decided_in_this_method": false}, "notes_on_the_results": {"notes": ["With 2% less and more volume (steps of 0.02 in ln V), and the shape and atoms relaxed, in the same magnetic order, the pressure changes by +3.56 and −3.25 GPa, which is a bulk modulus of 170 GPa. Each 1% of volume changes a by 0.37%, b by 0.39% and c by 0.26%, and the angles too.", "The r²SCAN+U gap changes by −67 meV when squeezed and by +72 meV when stretched, so dE/d ln V is 3.47 eV and dE/dP is −20.4 meV per GPa.", "The least direct gap changes by −58 meV when squeezed and by +61 meV when stretched, so its dE/d ln V is 2.98 eV and its dE/dP is −17.5 meV per GPa.", "The integral of the spin density's size, which is 0.51 μB per atom, changes by −0.26% when squeezed and by +0.28% when stretched, so d ln m/d ln V is 0.14.", "The remaining notes are on the crystal's structure and ground state.", "The magnetic order is undecided, since the lowest states are too close to rank with confidence.", "The gap depends on the order: in r²SCAN+U and on the same k-points, another state, with a net moment of 5.0 μB per formula unit, has a gap that is 0.09 eV narrower."]}, "run_times": {"this_property": ["r²SCAN+U relaxation in a fixed cell, 7 runs (40 atoms, 84 k-points, spin-polarised): from 59 s (4 steps) to 2.3 min (6 steps) on 16 vCPUs (AMD EPYC), summing to 11 min.", "r²SCAN+U single point with band energies, 3 runs (40 atoms, 84 k-points, bands at 58 k-points, spin-polarised): 64 to 70 s each on 16 vCPUs (AMD EPYC), summing to 3.4 min.", "Together these used 3.9 vCPU-hours."]}}